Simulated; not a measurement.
{"formula": "SiC", "space_group": "P3m1", "property": "point defect", "of": {"defect": "B on C's site", "site": ["C", "1a", 0, 0, 0.4751]}, "method": {"name": "r²SCAN supercell at one k-point, searched from several starting structures in PBEsol, corrected for its size, and set against HSE06's band edges", "program": "VASP 6.6.1, with our DFT code for the band edges and the permittivity, and pydefect 0.10.1 for the correction", "known_error": "Twenty-four acceptors' levels were 0.26 eV from measured ones on average, and mostly too deep; formation energies were 0.5 eV off for Schottky and Frenkel pairs, nearly all in halides, and a like calculation of neutral oxygen vacancies was 0.8 eV off."}, "notes": ["The remaining notes are on the crystal's structure and ground state.", "The gap in r²SCAN is typically 20 to 30% too narrow, by our tests."], "caution": "Some of these results are doubtful; see the notes after them.", "structure": {"cell": {"a": 3.078, "c": 25.182}, "sites": [["Si", "1a", 0, 0, 0], ["Si", "1a", 0, 0, 0.2001], ["Si", "1a", 0, 0, 0.4001], ["Si", "1a", 0, 0, 0.6002], ["Si", "1b", "1/3", "2/3", 0.1001], ["Si", "1b", "1/3", "2/3", 0.5002], ["Si", "1b", "1/3", "2/3", 0.8001], ["Si", "1c", "2/3", "1/3", 0.3001], ["Si", "1c", "2/3", "1/3", 0.7], ["Si", "1c", "2/3", "1/3", 0.9001], ["C", "1a", 0, 0, 0.075], ["C", "1a", 0, 0, 0.275], ["C", "1a", 0, 0, 0.4751], ["C", "1a", 0, 0, 0.6752], ["C", "1b", "1/3", "2/3", 0.1753], ["C", "1b", "1/3", "2/3", 0.5754], ["C", "1b", "1/3", "2/3", 0.8753], ["C", "1c", "2/3", "1/3", 0.3753], ["C", "1c", "2/3", "1/3", 0.775], ["C", "1c", "2/3", "1/3", 0.9751]], "relaxed_in": "r²SCAN", "starting_structure": "a measured one from the Crystallography Open Database"}, "values": {"host_band_gap_eV": 2.9, "stable_charges": [1, 0, -1], "transition_levels": [{"charges": "+1/0", "above_valence_band_eV": 0.43, "below_conduction_band_eV": 2.47}, {"charges": "0/-1", "above_valence_band_eV": 1.09, "below_conduction_band_eV": 1.81}], "formation_energy_with_fermi_level_at_valence_band_top_eV": {"+1": 1.5, "0": 1.93, "-1": 3.02}, "formation_energy_with_fermi_level_in_mid_gap_eV": 1.57, "growth_for_these_energies": {"favours_the_defect": "most", "chemical_potentials_from_elements_at_0_K_eV": {"B": -0.06, "C": -0.6}, "in_equilibrium_with": ["elemental Si", "solid SiB₃ from the Materials Project"]}, "unpaired_electrons": {"+1": 0, "0": 1, "-1": 0}, "capture_of_a_carrier": {"charge_before": 0, "captures": "electron", "zero_phonon_line_eV": 1.81, "relaxation_energy_eV": 0.35, "mean_phonon_energy_meV": 96, "huang_rhys_factor": 3.6, "classical_barrier_to_nonradiative_capture_eV": 1.56, "emission_peak_if_radiative_eV": 1.47, "emission_width_at_300_K_eV": 0.44}}, "measured": ["Measured on SiC (4H, P63mc): defect level above the valence band 647 meV (for B, acceptor, hexagonal site, photoluminescence).", "Measured on SiC (phase not stated, 4-layer polytype): defect level above the valence band 285 meV (for B, acceptor, shallowest reported value, polytype not restated (4H discussed)).", "Measured on SiC (6H, P63mc): defect level above the valence band 723 meV (for B, acceptor, cubic site c1).", "Measured on SiC (4H, P63mc): defect level above the valence band 0.3 eV (for B, acceptor).", "Measured on SiC (6H, P63mc): defect level above the valence band 698 meV (for B, acceptor, hexagonal site, photoluminescence)."], "ground_state": {"method": "r²SCAN", "program": "our DFT code", "energy_above_hull_meV_per_atom": 0, "magnetic_order": "none"}, "notes_on_the_results": {"notes": ["Charges from +1 to −1 were calculated, in a supercell of 180 atoms whose images lie 9.2 Å apart. There, at one mean-value k-point, away from Γ, VASP relaxed ten defect structures with PBEsol, and then, with r²SCAN, the best at each charge that the defect held. A relaxation stops, often at its first step in the second functional, once it is predicted to gain under 4 meV more in the first or 8 meV in the second, and that gain is counted. One that runs out of steps may have up to 50 meV left. The size correction (after Kumagai and Oba) uses a static permittivity of 9.8 to 10.3 by axis. Of three sites it is on the one that is lowest at a charge of −1, by 0.03 and 0.06 eV in PBEsol. Its other charges were started only there, and on another site its levels may differ. Of the ten sites that C has, only three were calculated.", "Aligned by the mean electrostatic potential, HSE06's valence-band top lies 0.49 eV below r²SCAN's, and its conduction-band bottom 0.03 eV above r²SCAN's, whose gap is 2.38 eV with the supercell's settings. Unless it is said below, a deep level stays put while those edges move, so its depth changes by that edge's shift.", "At a charge of −1, it has 4 Si at 1.90 Å, where C had 4 Si at 1.89 Å. At a charge of 0, with one unpaired electron, it has 4 Si at 1.92 to 1.98 Å, where C had 4 Si at 1.89 Å. At a charge of +1, it has 4 Si at 1.93 to 2.04 Å, where C had 4 Si at 1.89 Å.", "At a charge of 0 the defect can capture an electron from the conduction-band bottom, which frees 1.81 eV. The atoms then move, by 0.8 amu^½ Å in mass-weighted distance, and give 0.35 eV to phonons, so the emission peaks at 1.47 eV. Of that relaxation, 0.03 eV is the correction for the cell's size, mostly for the ions' polarisation beyond it. The motion and its forces are only those within the cell. By the forces that set off that motion, the phonons' mean energy is 96 meV, and so the Huang–Rhys factor is 3.6. That makes the band 0.43 eV wide at half its height in the cold, and 0.44 eV at 300 K. The two states' parabolas cross 1.6 eV up, which is the classical barrier to capture without light. Any error in HSE06's gap passes into these energies. Stiff modes rule the phonons' mean energy, so the Huang–Rhys factor is a lower bound. In our tests in GaN, this method's emission peaks were 0.15 to 0.9 eV too low.", "The level (+1/0) lies inside r²SCAN's own valence band, and would leave the gap if it moved with that edge to HSE06's. Only the nearest neighbours are listed, so longer bonds may be left out. HSE06 often makes so wide a gap too narrow, by a few tenths of an eV or, in the widest, by over 2 eV, so levels may lie further from one edge or both than is given, and one just inside the true gap may be missed. The edges' error also passes into the formation energies of charged states, and of those with a shallow or localised carrier.", "The remaining notes are on the crystal's structure and ground state.", "Another structure of this formula is level with the crystal within the error of its estimate. The estimate rests on a stored DFT result in VASP's r²SCAN, shifted by a fit to the scale of our DFT code's r²SCAN. Only the shift depends on a structure that a learned potential relaxed."]}, "run_times": {"this_property": ["Our DFT code, r²SCAN single point (20 atoms, 64 k-points): 9 s on 4 vCPUs (AMD EPYC 7R13).", "Our DFT code, HSE06 single point (20 atoms, 64 k-points): 28 s on 16 vCPUs (AMD EPYC).", "Our DFT code, r²SCAN single point with band energies (20 atoms, 144 k-points, bands at 4 k-points): 10 s on 4 vCPUs (Intel Xeon 6975P-C).", "Our DFT code, r²SCAN DFPT Γ-point phonons, permittivity and Born charges with their ground state (20 atoms, 64 k-points, further k-points of its own for the field's response): 5 s on one H100 GPU.", "pydefect, finite-size charge corrections, 17 runs: 3 to 6 s each on 4 vCPUs, summing to 72 s.", "Its runs, timed or not, include those on the perfect crystal, and any on an element, but not those behind its hull of competing phases."]}}